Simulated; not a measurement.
{"formula": "C8H4ClNO2Te", "space_group": "P2_1/c", "property": "electric field gradients and quadrupole couplings", "method": {"name": "r²SCAN+rVV10", "program": "dft", "known_error": "In our tests on 74 crystals, 83 quadrupole couplings of various elements lay typically 10% from the measured ones, and within 25% four times in five, though small ones can be far off."}, "notes": ["The gradients are for atoms at rest. Vzz is the tensor's principal value of largest size. A coupling is the size of eQVzz/h, for the isotope's tabulated quadrupole moment Q (Stone, IAEA, INDC(NDS)-0833, 2021). A site's number counts its element's sites in the structure's order.", "Spin–orbit coupling is left out, which can move the gradients at and beside Te. In our tests it moved some heavy elements' by next to nothing, and Bi's in Bi₂Se₃ by over half.", "Our tests had no ²H, and no ¹⁴N in a molecule. Where water or a CH₃, NH₃ or NH₄ group turns, a measured coupling is an average, and can be far smaller.", "The remaining notes are on the crystal's structure and ground state.", "Without spin–orbit coupling, a narrow gap in r²SCAN+rVV10 of a compound of Sb, Te, Hg or Tl can be too wide as well as too narrow."], "caution": "Some of these results are doubtful; see the notes after them.", "structure": {"cell": {"a": 9.817, "b": 8.81, "c": 9.929, "beta": 100.73}, "sites": [["C", "4e", 0.0795, 0.147, 0.1745], ["C", "4e", 0.0966, 0.2049, 0.6423], ["C", "4e", 0.1581, 0.0625, 0.0938], ["C", "4e", 0.1848, 0.5937, 0.5737], ["C", "4e", 0.2183, 0.1676, 0.0184], ["C", "4e", 0.2749, 0.6335, 0.4814], ["C", "4e", 0.3059, 0.1308, 0.9282], ["C", "4e", 0.3341, 0.5216, 0.4107], ["H", "4e", 0.0175, 0.1073, 0.246], ["H", "4e", 0.0578, 0.1007, 0.6771], ["H", "4e", 0.3517, 0.2177, 0.8735], ["H", "4e", 0.4029, 0.5534, 0.342], ["O", "4e", 0.1575, 0.6623, 0.1121], ["O", "4e", 0.1798, 0.1894, 0.5477], ["N", "4e", 0.1253, 0.6997, 0.6399], ["Te", "4e", 0.3019, 0.6366, 0.9744], ["Cl", "4e", 0.4733, 0.6624, 0.8153]], "relaxed_in": "r²SCAN+rVV10", "starting_structure": "a measured one from the Crystallography Open Database"}, "values": {"sites": {"C1": {"Vzz_1e21_V_per_m2": 1.68, "asymmetry": 0.61}, "C2": {"Vzz_1e21_V_per_m2": -3.79, "asymmetry": 0.52}, "C3": {"Vzz_1e21_V_per_m2": 2.03, "asymmetry": 0.34}, "C4": {"Vzz_1e21_V_per_m2": 1.42, "asymmetry": 0.88}, "C5": {"Vzz_1e21_V_per_m2": -3.32, "asymmetry": 0.76}, "C6": {"Vzz_1e21_V_per_m2": 2.22, "asymmetry": 0.83}, "C7": {"Vzz_1e21_V_per_m2": 3.29, "asymmetry": 0.2}, "C8": {"Vzz_1e21_V_per_m2": 2.54, "asymmetry": 0.5}, "H1": {"Vzz_1e21_V_per_m2": 3.0, "asymmetry": 0.06, "isotope": "2H", "quadrupole_coupling_size_MHz": 0.207, "highest_NQR_line_MHz": 0.159}, "H2": {"Vzz_1e21_V_per_m2": 3.0, "asymmetry": 0.08, "isotope": "2H", "quadrupole_coupling_size_MHz": 0.207, "highest_NQR_line_MHz": 0.16}, "H3": {"Vzz_1e21_V_per_m2": 2.84, "asymmetry": 0.04, "isotope": "2H", "quadrupole_coupling_size_MHz": 0.196, "highest_NQR_line_MHz": 0.149}, "H4": {"Vzz_1e21_V_per_m2": 2.81, "asymmetry": 0.06, "isotope": "2H", "quadrupole_coupling_size_MHz": 0.194, "highest_NQR_line_MHz": 0.149}, "O1": {"Vzz_1e21_V_per_m2": 15.5, "asymmetry": 0.69, "isotope": "17O", "quadrupole_coupling_size_MHz": 9.63, "highest_NQR_line_MHz": 2.68}, "O2": {"Vzz_1e21_V_per_m2": 13.8, "asymmetry": 0.23, "isotope": "17O", "quadrupole_coupling_size_MHz": 8.55, "highest_NQR_line_MHz": 2.54}, "N": {"Vzz_1e21_V_per_m2": -11.4, "asymmetry": 0.23, "isotope": "14N", "quadrupole_coupling_size_MHz": 5.64, "highest_NQR_line_MHz": 4.55}, "Te": {"Vzz_1e21_V_per_m2": 81.6, "asymmetry": 0.7}, "Cl": {"Vzz_1e21_V_per_m2": 16.1, "asymmetry": 0.06, "Vzz_axis": "along its bonds to H and Te", "isotope": "35Cl", "quadrupole_coupling_size_MHz": 31.9, "highest_NQR_line_MHz": 15.9}}}, "ground_state": {"method": "r²SCAN+rVV10", "program": "dft", "energy_above_hull_meV_per_atom": 429, "magnetic_order": "none"}, "notes_on_the_results": {"notes": ["Among the atoms of Cl, Vzz lies along 2 different directions.", "By Löwdin's projections, Cl's p orbital along the axis of Vzz holds 1.63 electrons, and the two across it 1.94 each on average. These counts move charge from anions to cations, so they compare only between sites with like neighbours, and to about 0.03 electron. In our tests such counts followed large changes of a gradient, but not always those of about 10%.", "Where the asymmetry is near 1, Vzz's sign and axis say little."]}, "run_times": {"this_property": ["r²SCAN+rVV10 single point with electric field gradients (68 atoms, 54 k-points): 43 s on 16 vCPUs (Intel Xeon).", "r²SCAN+rVV10 single point (68 atoms, 54 k-points): 28 s on 16 vCPUs (AMD EPYC).", "Together these used 19 vCPU-minutes."]}}